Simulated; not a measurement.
{"formula": "NiCoMnTe3", "space_group": "P2_1/m", "property": "band gap", "method": {"name": "HSE06, without phonons or spin–orbit coupling", "program": "dft", "known_error": "In our tests HSE06 left no gap in two magnets that are measured to have one of about 1 eV or more."}, "notes": ["The calculation keeps the crystal's symmetry, so it could miss a gap that needs orbitals or charges to order, or atoms to pair.", "The remaining notes are on the crystal's structure and ground state.", "r²SCAN+rVV10 can give a metal moments that are too large, or that the real one lacks, and can choose the wrong order.", "r²SCAN puts the magnetic metals Cr, Fe and Co too low in energy beside many of their compounds, so this crystal's energy above the hull may be too high."], "caution": "Some of these results are doubtful; see the notes after them.", "structure": {"cell": {"a": 7.383, "b": 3.795, "c": 10.022, "beta": 106.11}, "sites": [["Ni", "2e", 0.0391, 0.25, 0.426], ["Co", "2e", 0.5915, 0.25, 0.0841], ["Mn", "2e", 0.2035, 0.25, 0.7013], ["Te", "2e", 0.5742, 0.25, 0.828], ["Te", "2e", 0.7346, 0.25, 0.5027], ["Te", "2e", 0.9489, 0.25, 0.1651]], "relaxed_in": "r²SCAN+rVV10", "starting_structure": "a calculated one from the Open Quantum Materials Database"}, "values": {"band_gap_eV": 0.0}, "ground_state": {"method": "r²SCAN+rVV10", "program": "dft", "energy_above_hull_meV_per_atom": 78, "band_gap_eV": 0.0, "band_gap_with_spin_orbit_eV": 0.0, "magnetic_order": "antiferromagnetic", "kind_of_order_is_decided_in_this_method": false}, "notes_on_the_results": {"notes": ["HSE06's state is the lower of two that were found with the d or f orbitals filled differently, by 10 meV per atom.", "The remaining notes are on the crystal's structure and ground state.", "The magnetic order is undecided, since the lowest states are too close to rank with confidence."]}, "run_times": {"this_property": ["HSE06 single point with band energies, 2 runs (24 atoms, 30 k-points, bands at 11 k-points, spin-polarised): 3.4 to 5.7 min each on 32 vCPUs (Intel Xeon).", "PBEsol+U single point, 6 runs (24 atoms, 6 k-points, spin-polarised): 18 to 30 s each on 4 vCPUs (Intel Xeon), summing to 2.4 min.", "PBEsol+U search for the lowest filling of the orbitals (24 atoms, 6 k-points, spin-polarised, light settings): 18 min on 4 vCPUs (Intel Xeon).", "Together these used 6.2 vCPU-hours."]}}